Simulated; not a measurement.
{"formula": "CrMn2Rh", "space_group": "P4/mmm", "property": "Bader charges", "method": {"name": "r²SCAN, with Bader's analysis of the density", "program": "our DFT code", "known_error": "In our tests on over 100 crystals, our DFT code's and VASP's mean charges of an element differed by 0.01 e in the median, and by about 0.3 e at most, in perchlorates, where our DFT code's match a calculation with all the electrons."}, "notes": ["A Bader charge is not an oxidation state: in a salt it's usually smaller, and in an alloy it also counts how the atoms share the space.", "Our own script averages the atoms' charges, and gives any maximum of the density on a bond between two like atoms of a non-metal or metalloid to those atoms.", "Electrons between the atoms, as in an electride, count as an atom's unless the density has a maximum there.", "The remaining notes are on the crystal's structure and ground state.", "r²SCAN puts the magnetic metals Cr, Fe and Co too low in energy beside many of their compounds, so one that has been made can seem unstable, most of all where that element is among its competing phases.", "r²SCAN can give a metal moments that are too large, or that the real one lacks, and can choose the wrong order.", "r²SCAN's large moments on Mn made several metals' volumes over 5% too large in our tests."], "structure": {"cell": {"a": 4.169, "c": 3.237}, "sites": [["Cr", "1a", 0, 0, 0], ["Mn", "2e", 0, 0.5, 0.5], ["Rh", "1c", 0.5, 0.5, 0]], "relaxed_in": "r²SCAN", "starting_structure": "a calculated one from the Alexandria database"}, "values": {"mean_charges_e": {"Cr": 0.35, "Mn": 0.42, "Rh": -1.19}, "mean_basin_volumes_Å3": {"Cr": 12.9, "Mn": 12.2, "Rh": 19.1}}, "ground_state": {"method": "r²SCAN", "program": "our DFT code", "energy_above_hull_meV_per_atom": 7, "magnetic_order": "ferrimagnetic"}, "notes_on_the_results": {"notes": ["The remaining notes are on the crystal's structure and ground state.", "The crystal lies 7 meV per atom above another structure of this formula, one built by analogy with a form of CrMn₂Co, in space group Fm-3m."]}, "run_times": {"this_property": ["Our DFT code, r²SCAN single point with Bader charges (4 atoms, 3,718 k-points, spin-polarised): 69 s on 4 vCPUs (AMD EPYC)."]}}